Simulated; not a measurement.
{"formula": "VP5O15", "space_group": "P2_1/m", "property": "relaxed structure and formation energy", "method": {"name": "r²SCAN+rVV10", "program": "dft", "known_error": "On layered crystals in our tests, it missed measured formation enthalpies by 0.08 eV per atom and volumes by 1.9% on average. Its competing phases and elements may have used any of our builds. Put on one zero, their energies agreed within 0.13 meV per atom in nine of ten, but about one magnetic run in fifty ended in another state."}, "notes": ["The hull is built from a list of measured and predicted phases of these elements, in the same method. Most of those were relaxed by a learned potential and then loosely by DFT, which in a few left the potential's cell as it was.", "In our tests the cohesive energies of 22 transition metals missed by 0.4 eV per atom on average, and a compound carries its elements' errors in proportion.", "The states at the Fermi level are averaged over about 0.1 eV.", "A label such as P1 counts that element's sites, in the structure's order.", "The formation energy is relative to bcc V, black P (measured enthalpies usually start from red P or else from white P, which lies higher) and O₂ molecules.", "Without a U, r²SCAN+rVV10 can turn an insulating oxide or halide with moments into a metal.", "r²SCAN+rVV10 can give a metal moments that are too large, or that the real one lacks, and can choose the wrong order."], "caution": "Some of these results are doubtful; see the notes after them.", "structure": {"cell": {"a": 5.06, "b": 13.468, "c": 8.598, "beta": 102.86}, "sites": [["V", "2a", 0, 0, 0], ["P", "2e", -0.035, 0.25, 0.5163], ["P", "4f", 0.1606, 0.5739, 0.679], ["P", "4f", 0.5017, 0.6408, 0.9843], ["O", "2e", 0.1566, 0.25, 0.676], ["O", "2e", 0.5566, 0.25, 0.9654], ["O", "2e", 0.678, 0.25, 0.535], ["O", "4f", -0.0088, 0.5315, 0.7928], ["O", "4f", 0.027, 0.1607, 0.4082], ["O", "4f", 0.1986, 0.1229, 0.9783], ["O", "4f", 0.2815, 0.5064, 0.5841], ["O", "4f", 0.3379, 0.5722, 0.0638], ["O", "4f", 0.3912, 0.6399, 0.7987]], "relaxed_in": "r²SCAN+rVV10", "before_relaxation": {"source": "a calculated one from the Materials Project", "space_group": "P2_1/m", "cell": {"a": 5.185, "b": 13.798, "c": 8.831, "beta": 100.93}, "sites": [["V", "2a", 0, 0, 0], ["P", "2e", 0.0424, 0.25, 0.5124], ["P", "4f", 0.1521, 0.5794, 0.6808], ["P", "4f", 0.4879, 0.6412, 0.9776], ["O", "2e", 0.2959, 0.25, 0.6257], ["O", "2e", 0.5429, 0.25, 0.9688], ["O", "2e", 0.7969, 0.25, 0.5776], ["O", "4f", 0.003, 0.5286, 0.7986], ["O", "4f", 0.0468, 0.1619, 0.3869], ["O", "4f", 0.2238, 0.1156, 0.9875], ["O", "4f", 0.273, 0.5179, 0.5797], ["O", "4f", 0.3122, 0.5794, 0.0583], ["O", "4f", 0.3798, 0.6426, 0.7984]]}}, "values": {"formation_energy_eV_per_atom": -2.162, "energy_above_hull_meV_per_atom": 106, "cohesive_energy_eV_per_atom": 5.28, "band_gap_eV": 0.0, "states_at_fermi_level_per_eV_per_atom": 0.29, "unenhanced_sommerfeld_coefficient_mJ_per_K2_per_mol_of_atoms": 0.68, "density_g_per_cm3": 2.59, "volume_Å3_per_atom": 13.6, "magnetic_order": "antiferromagnetic", "kind_of_order_is_decided_in_this_method": false, "net_moment_μB_per_formula_unit": 0.0, "dimensions_of_bonding": 2, "is_polar": false, "nearest_neighbours_Å": {"P–O": 1.45, "V–O": 1.82}, "neighbours": {"V": "6 O (2 at 1.82, 2 at 1.94 and 2 at 1.97 Å) [VO₆ octahedron]", "P1, P2 and P3": "4 O at 1.45 to 1.64 Å", "O1, O3 and O7": "1 P at 1.45 to 1.50 Å", "O2, O5 and O9": "2 P at 1.57 to 1.64 Å (131 to 137° apart)", "O4, O6 and O8": "1 P at 1.50 to 1.55 Å and 1 V at 1.82 to 1.97 Å (P–O–V 129 to 144°)"}, "lowest_mixture_of_other_formulas": [{"formula": "P2O5", "space_group": "Pnma", "share_of_atoms": 0.667, "formation_energy_eV_per_atom": -2.163, "structure_is_from": "the Materials Project"}, {"formula": "VO(PO4)", "space_group": "P4/n", "share_of_atoms": 0.333, "formation_energy_eV_per_atom": -2.477, "structure_is_from": "the Materials Project"}], "energy_above_that_mixture_meV_per_atom": 106}, "notes_on_the_results": {"notes": ["DFT reaches this structure both by itself and after a learned potential has taken the relaxation's first steps. No distortion of lower symmetry was looked for, except any that an order of spins or orbitals brings, so the crystal may be unstable against one.", "The crystal's relaxation moved far from the starting structure.", "Through its 6 O, V shares corners with 6 P. Through its 4 O, P1 shares corners with 2 P (P–O–P 131°). Through its 4 O, P2 shares corners with 1 V and 2 P (P–O–P 131 to 133°). Through its 4 O, P3 shares corners with 2 V and 2 P (P–O–P 133 to 137°).", "The strongest bonds, judged by their lengths, form layers, and the shortest contact between those is O–O at 2.84 Å.", "No other structure of this formula was found to lie lower.", "The magnetic order is undecided, since the lowest states are too close to rank with confidence.", "Any gap is under 0.05 eV. Its Fermi level lies about 0.3 eV above a gap of about 0.4 eV, with 4 electrons between them for every 84 atoms, and less than 0.1 eV below a gap of about 0.8 eV, with 4 holes between them for every 84 atoms."]}, "run_times": {"relaxation_and_ground_state": ["The learned potential PET-OMat, first guess at the structure, which DFT may not use (42 atoms): 16 s on 4 vCPUs (Intel Xeon).", "r²SCAN+rVV10 single point, 18 runs: from 12 s (42 atoms, 16 k-points, spin-polarised) to 78 s (84 atoms, 28 k-points, spin-polarised, light settings) on 16 vCPUs, summing to 13 min.", "r²SCAN+rVV10 relaxation, 8 runs: from 26 s (42 atoms, 180 k-points, 2 steps) to 5.4 min (42 atoms, 64 k-points, spin-polarised, 20 steps) on 16 vCPUs, summing to 15 min.", "r²SCAN+rVV10 single point with band energies (84 atoms, 90 k-points, bands at 98 k-points, spin-polarised): 5.5 min on 16 vCPUs (Intel Xeon).", "Together these used 9.0 vCPU-hours."]}}